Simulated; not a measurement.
{"formula": "MgMnTi(PO4)3", "space_group": "Cc", "property": "effective masses", "method": {"name": "r²SCAN+U without spin–orbit coupling or phonons, as the bare bands' conductivity masses, averaged over each edge's carriers at 300 K", "program": "The DFT code and BoltzTraP2 26.3.1"}, "notes": ["A carrier's mass is the harmonic mean over directions.", "The distance to the next band is the least at one k-point, among the states within 0.1 eV of the edge.", "A density-of-states mass is that of one band with both spins which would hold as many carriers.", "The moments are held in their order, which a real crystal may have lost at 300 K. Another order, even of nearly the same energy, can halve or double a heavy mass.", "These masses can depend strongly on the U, and with the same U two codes differed by a quarter in one of our tests. Real carriers in such a crystal may hop as small polarons, which are left out.", "Coordinates of k are in the reciprocal axes of the conventional cell.", "The remaining notes are on the crystal's structure and ground state.", "In our tests on oxides, the gap in r²SCAN with a U missed measured ones by 0.5 eV on average, and was about as often too wide as too narrow.", "r²SCAN+U can choose the wrong magnetic order, or give one to a crystal that really has none.", "With a U, an order of the d orbitals can distort a crystal far more than it really does."], "caution": "Some of these results are doubtful; see the notes after them.", "values": {"electron_mass_mₑ": 2.3, "electron_masses_by_direction_mₑ": {"at 3° from the normal to the bc plane": 0.96, "at 3° from c": 6.3, "along b": 8.4}, "electron_density_of_states_mass_mₑ": 2.6, "effective_density_of_conduction_states_at_300_K_per_cm3": 1e+20, "conduction_bottom_at": "zone-boundary point k = (1, 0, 0)", "distance_to_the_next_conduction_band_of_its_spin_eV": 0.35, "distance_to_the_conduction_bottom_of_the_other_spin_eV": 1.02, "hole_mass_mₑ": 3.2, "hole_masses_by_direction_mₑ": {"at 4° from the normal to the bc plane": 2.2, "along b": 3.9, "at 4° from c": 4.3}, "hole_density_of_states_mass_mₑ": 2.3, "effective_density_of_valence_states_at_300_K_per_cm3": 9e+19, "valence_top_at": "zone-boundary point k = (1, 0, 0)", "distance_to_the_next_valence_band_of_its_spin_eV": 0.24, "distance_to_the_valence_top_of_the_other_spin_eV": 0.97}, "structure": {"cell": {"a": 14.427, "b": 8.514, "c": 8.526, "beta": 124.41}, "sites": [["Mg", "4a", 0, 0.2475, 0], ["Mn", "4a", 0.1426, 0.2547, 0.8612], ["Ti", "4a", 0.3545, 0.2483, 0.6469], ["P", "4a", 0.0993, 0.399, 0.4526], ["P", "4a", 0.2462, 0.041, 0.2594], ["P", "4a", 0.3966, 0.3978, 0.0476], ["O", "4a", 0.0139, 0.3251, 0.2549], ["O", "4a", 0.083, 0.3487, 0.6028], ["O", "4a", 0.0831, 0.4201, 0.9356], ["O", "4a", 0.1525, 0.143, 0.1051], ["O", "4a", 0.1978, 0.0645, 0.8388], ["O", "4a", 0.2153, 0.3488, 0.4998], ["O", "4a", 0.2845, 0.3553, 0.0116], ["O", "4a", 0.3045, 0.0621, 0.6891], ["O", "4a", 0.3417, 0.1462, 0.4166], ["O", "4a", 0.4033, 0.3423, 0.8817], ["O", "4a", 0.4152, 0.4222, 0.5582], ["O", "4a", 0.4857, 0.3259, 0.2422]], "relaxed_in": "r²SCAN+U (U = 1.7 eV on Mn and 1.4 eV on Ti)", "starting_structure": "a calculated one from the Materials Project"}, "ground_state": {"method": "r²SCAN+U", "program": "dft", "energy_above_hull_meV_per_atom": 24, "magnetic_order": "ferromagnetic"}, "notes_on_the_results": {"notes": ["The gap of these bands, 1.16 eV, is well under HSE06's, 2.79, but HSE06 can overstate the gaps of such compounds, so either may be the nearer.", "The remaining notes are on the crystal's structure and ground state.", "The crystal's relaxation began in space group R3c with 36 atoms in the primitive cell, and didn't keep that symmetry."], "on_the_method": {"known_error": "We have no test on magnets or on bands as narrow as its holes', whose masses depend strongly on the functional and the U, and whose real carriers often hop as small polarons."}}, "run_times": {"this_property": ["r²SCAN+U single point with band energies, 7 runs (36 atoms, 128 k-points, spin-polarised): from 3.9 min (bands at 5 k-points) to 14 min (bands at 320 k-points) on 16 vCPUs (AMD EPYC), summing to 49 min.", "BoltzTraP2, band interpolation and Boltzmann transport (36 atoms, 4 bands, 546 irreducible k-points): 15 s on 4 vCPUs (AMD EPYC).", "Together these used 13 vCPU-hours."]}}